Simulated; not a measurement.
{"formula": "ZrCo2Ni", "space_group": "Cmcm", "property": "magnetocrystalline anisotropy and orbital moments", "method": {"name": "r²SCAN with spin–orbit coupling, in the projected form, by second variation, summed by tetrahedra, without the spins' canting", "program": "dft", "known_error": "On 20 ferromagnetic metals in our tests, given their measured structures and orders, it had the measured easy direction for 16 and the anisotropy constant within a factor of two for 10, but another order can reverse its sign. r²SCAN has no unique form for spins that can tilt. On 60 random magnets with small cells, in the DFT code but with smearing, older PAW data and coarser k-meshes, the spin–orbit part in its multicollinear form, which we trust less, differed from the projected form's by a median of 21%, and had the other sign for 6."}, "notes": ["The anisotropy is for 0 K, and includes the dipolar energy. We haven't tested the orbital moments against measurements.", "The remaining notes are on the crystal's structure and ground state.", "r²SCAN puts the magnetic metals Cr, Fe and Co too low in energy beside many of their compounds, so one that has been made can seem unstable, most of all where that element is among its competing phases.", "r²SCAN can give a metal moments that are too large, or that the real one lacks, and can choose the wrong order."], "structure": {"cell": {"a": 5.04, "b": 9.632, "c": 4.381}, "sites": [["Zr", "4c", 0, 0.1867, 0.25], ["Co", "8g", 0.2541, 0.4308, 0.25], ["Ni", "4c", 0, 0.651, 0.25]], "relaxed_in": "r²SCAN", "starting_structure": "a calculated one from the Open Quantum Materials Database"}, "values": {"anisotropy_constant_MJ_per_m3": 0.19, "anisotropy_energy_meV_per_magnetic_atom": 0.032, "easy_axis": "b", "hard_axis": "a", "direction_is_clear_of_the_k_point_error": true, "orbital_moments_μB": {"spins along b": {"Zr": -0.004, "Co": 0.068}, "spins along c": {"Zr": 0.003, "Co": 0.06}}}, "ground_state": {"method": "r²SCAN", "program": "dft", "energy_above_hull_meV_per_atom": 90, "magnetic_order": "antiferromagnetic"}, "notes_on_the_results": {"notes": ["In the calculated order, spins are parallel out to 3.62 Å, and opposed in all of the Co–Co pairs at 4.11 Å and in none at 4.38 Å. The real crystal's pattern can be another.", "Spin–orbit coupling is added to the collinear state by second variation. In r²SCAN the spin moments within atomic spheres are Zr ±0.04, Co ±1.56 μB.", "The easiest direction is b. Spins along c cost 0.0320 meV per magnetic atom more, and along a, the hardest, 0.0511. The barrier between the first two is K = 0.193 MJ/m³, to within about 0.011 from the k-points and how they are summed.", "In meV per magnetic atom, the energy along c less that along b is made of +0.069 from spin–orbit coupling in second variation with smearing, −0.003 from removing the smearing and −0.035 from the dipolar fields between the atoms (without a sample's shape). Half the change in each element's spin–orbit energy is Zr −0.006, Co +0.057, Ni +0.018. That splits what two elements cause together equally between them, and would add up to the first part if second order were exact.", "Orbital moments are means over a site's atoms, projected on orthogonalised (Löwdin) atomic orbitals, in second variation, and positive where parallel to the atom's spin.", "The dipolar part is summed over the spin density of the run without spin–orbit coupling. It leaves out each atom's field on itself, taking an atom to be all the points that lie nearest to it.", "In its projected form, r²SCAN sees the spin density only along the direction that is being tested, so a tilt of the spins away from that direction has no exchange field. Symmetry lets the spins cant when they lie along some of these directions. The projected form leaves out the energy of that canting, which can exceed the whole anisotropy, and reverse its sign.", "The finest k-mesh has 1,728 points. The directions' energies are summed on it by tetrahedra, which have no smearing but converge more slowly with the k-mesh. The density, the spin and orbital moments and the elements' shares have a Gaussian smearing of 0.1 eV. The PAW data and the cutoff, of 561 eV, are the defaults of the DFT code."]}, "run_times": {"this_property": ["r²SCAN single point (16 atoms, 216 k-points, spin-polarised): 20 s on 8 vCPUs (Intel Xeon).", "NumPy and SciPy, dipolar sum over the spin density: 4 s on 8 vCPUs (Intel Xeon).", "r²SCAN single point with force-theorem magnetic anisotropy, continued from the converged state (16 atoms, 216 k-points, 1,728-point k-mesh for the non-self-consistent bands, spin-polarised): 5.4 min on 8 vCPUs (Intel Xeon).", "Together these used 47 vCPU-minutes."]}}